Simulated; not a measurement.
{"formula": "CaRhAs2", "space_group": "I4/mmm", "property": "optical response and colour of a metal", "method": {"name": "r²SCAN", "program": "dft", "known_error": "In our tests on 21 metals, its reflectance near 633 nm missed the measured one by 4 percentage points in the median, but by 19 to 28 in copper, TiN and AuAl₂, and in an earlier test by 38 in VN."}, "notes": ["The spectrum is that of independent particles, without local fields or spin–orbit coupling. The free electrons' damping isn't calculated, but taken as 0.1 eV. The transitions between bands are smeared by 0.1 eV, and their lifetimes, which would smooth peaks and dips, are left out.", "A reflectance is a flat surface's at normal incidence, and the colour is that of its mirror reflection in daylight. They and ε are means over polarisations. The film is free-standing and has that mean ε, and the sunlight is AM1.5G. The sphere is far smaller than the wavelength, and a value for a range is a mean over photon energy. The dip is the lowest clear local minimum from 390 to 750 nm, and its place is only rough.", "The lowest plasmon is taken as the first energy at which ε₁ rises through zero with an ε₂ under 2, or under 5 if that zero is sharp. The strongest peak of energy loss can lie far higher. Over 8 eV ε₁ often grazes zero, so the plasmon can be many eV wide, and another zero could have counted. Its energy hasn't been tested against measurement."], "values": {"unscreened_plasma_energy_of_free_electrons_eV": 4.79, "least_unscreened_plasma_energy_over_polarisations_eV": 1.41, "polarisation_of_plasmon_and_onset": "across c", "lowest_plasmon_eV": 16.34, "interband_onset_eV": null, "reflectance_percent": {"450 nm": 51, "550 nm": 49, "633 nm": 53, "650 nm": 56}, "permittivity_at_633_nm": {"ε1": -2.2, "ε2": 11}, "dip_in_reflectance": {"wavelength_nm": 580, "reflectance_percent": 47}, "interband_ε2": {"0.5 eV": 73, "0.75 eV": 41, "1 eV": 28, "1.25 eV": 20, "1.5 eV": 15, "2 eV": 11, "3 eV": 7.0, "5 eV": 5.3}, "plasmonic_quality_−ε1/ε2_at_633_nm": 0.2, "colour_CIELAB": {"L*": 76, "a*": -1, "b*": -1, "C*": 2}, "sunlight_absorbed_by_an_opaque_piece_percent": 41, "daylight_through_a_10_nm_film_percent": 33, "width_of_hyperbolic_range_eV": 0.22, "absorption_of_a_small_sphere_in_water_um2_per_um3": {"400 to 700 nm": 21, "700 to 1350 nm": 4.3}, "mean_interband_ε2_from_800_to_2500_nm": 34}, "structure": {"cell": {"a": 4.008, "c": 19.992}, "sites": [["Ca", "4e", 0, 0, 0.1112], ["Rh", "4d", 0, 0.5, 0.25], ["As", "4c", 0, 0.5, 0], ["As", "4e", 0, 0, 0.3205]], "relaxed_in": "r²SCAN", "starting_structure": "a calculated one from the Alexandria database"}, "ground_state": {"method": "r²SCAN", "program": "dft", "energy_above_hull_meV_per_atom": 70, "magnetic_order": "none"}, "notes_on_the_results": {"notes": ["The free electrons' plasma energy is 4.79 eV (5.8 across c and 1.4 along c). The plasmon is given for light polarised across c, where the crystal conducts best. That polarisation's ε₁ first rises through zero at 6.22 eV, but with an ε₂ of 3.8 that is too damped to count as a plasmon. With such a loss a zero counts only if its width is under a fifth of its energy, and this one's width is 5.56 eV. The lowest zero that is sharp, or has little loss, is the plasmon at 16.34 eV.", "Up to 8 eV, the mean ε₂ of the transitions between bands has local peaks of 77 at 0.6 eV, 15 at 2.3 eV and 7.3 at 5.7 eV. For light polarised across c, the ε₂ of the transitions between bands is already over 1 at 0.3 eV, the lowest energy that is looked at, so no onset is given. A clear window, in which it stays under 1 just above the plasmon, is looked for only where the plasmon lies under 5 eV.", "At 633 nm, by axis, ε is −6.5 + 10i across c and 6.3 + 12i along c. Depending on the polarisation, it reflects 59% across c and 39% along c, a contrast of 20 points.", "Between 0.5 and 5 eV, a small sphere of it in water absorbs with its most prominent peak at 4.68 eV, where its cross-section for each volume is 74 μm² per μm³ and ε is −1.9 + 4.3i for the polarisation that absorbs most. The sphere's plasmon needs ε₁ near −3.5 and a small ε₂.", "From 0.94 eV to 1.16 eV the crystal is hyperbolic: ε₁ is negative for one polarisation and positive for another, and in both larger in size than ε₂. The loss matters least at 1.11 eV, where ε is −40 + 30i across c and 20 + 15i along c. Its lower end is set by the negative ε₁, and just beyond it ε is −52 + 52i across c. Its upper end is set by the positive ε₁, and just beyond it ε is 17 + 17i along c.", "The remaining notes are on the crystal's structure and ground state.", "Another structure of this formula, one from Alexandria in space group Pnma, lies 17 meV per atom below the crystal."]}, "run_times": {"this_property": ["r²SCAN single point with independent-particle optics (8 atoms, 512 k-points, 125 bands, k·p interpolation between the k-points): 1.9 min on 4 vCPUs (Intel Xeon)."]}}